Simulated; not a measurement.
{"formula": "Sc3O3(AsO4)", "space_group": "R3m", "property": "effective masses", "method": {"name": "r²SCAN without spin–orbit coupling or phonons, as the bare bands' conductivity masses, averaged over each edge's carriers at 300 K", "program": "The DFT code and BoltzTraP2 26.3.1", "known_error": "We have no test on bands as narrow as its holes', whose masses depend strongly on the functional, and whose real carriers often hop as small polarons, while in our tests the electrons' masses of 12 semiconductors were 8% off HSE06's."}, "notes": ["A carrier's mass is the harmonic mean over directions.", "The distance to the next band is the least at one k-point, among the states within 0.1 eV of the edge.", "Coordinates of k are in the reciprocal axes of the conventional cell.", "The remaining notes are on the crystal's structure and ground state.", "The gap in r²SCAN is typically 20 to 30% too narrow, by our tests."], "caution": "Some of these results are doubtful; see the notes after them.", "values": {"electron_mass_mₑ": 2.1, "electron_masses_by_direction_mₑ": {"in the ab plane": 2.9, "along c": 1.3}, "electron_density_of_states_mass_mₑ": 6.3, "effective_density_of_conduction_states_at_300_K_per_cm3": 4e+20, "conduction_bottom_at": "zone-boundary point k = (0.5, 0.5, 0)", "distance_to_the_next_conduction_band_eV": 0.54, "hole_mass_mₑ": 3.4, "hole_masses_by_direction_mₑ": {"in the ab plane": 3.1, "along c": 4.1}, "hole_density_of_states_mass_mₑ": 11, "effective_density_of_valence_states_at_300_K_per_cm3": 8.8e+20, "valence_top_at": "near k = (0.25, 0, 0.62)", "distance_to_the_next_valence_band_eV": 0.0}, "structure": {"cell": {"a": 8.367, "c": 7.399}, "sites": [["Sc", "9b", 0.1306, 0.8694, 0], ["As", "3a", 0, 0, 0.6023], ["O", "3a", 0, 0, 0.8345], ["O", "9b", 0.2071, 0.7929, 0.7722], ["O", "9b", 0.223, 0.777, 0.2047]], "relaxed_in": "r²SCAN", "starting_structure": "a calculated one, made by putting other elements into a structure from the Materials Project or the Crystallography Open Database and relaxing it with the learned potential PET-OMat"}, "ground_state": {"method": "r²SCAN", "program": "dft", "energy_above_hull_meV_per_atom": 61, "magnetic_order": "none"}, "notes_on_the_results": {"notes": ["HSE06 puts the conduction bottom at Γ, so the electrons' masses may differ from these.", "The remaining notes are on the crystal's structure and ground state.", "Another structure of this formula, one from Alexandria in space group C222_1, lies 43 meV per atom below the crystal."]}, "run_times": {"this_property": ["r²SCAN single point with band energies, 2 runs (11 atoms, 80 k-points): 7 s (bands at 1 k-point) and 14 s (bands at 47 k-points) on 4 vCPUs (AMD EPYC).", "r²SCAN single point with band energies, 4 runs (11 atoms, 80 k-points): from 13 s (bands at 254 k-points) to 20 s (bands at 320 k-points) on 16 vCPUs (AMD EPYC), summing to 68 s.", "BoltzTraP2, band interpolation and Boltzmann transport (11 atoms, 4 bands, 542 irreducible k-points): 7 s on 4 vCPUs (AMD EPYC).", "Together these used 20 vCPU-minutes."]}}